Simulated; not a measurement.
{"formula": "Ba2CeNpS6", "space_group": "P2_1/c", "property": "band gap", "method": {"name": "HSE06, without phonons or spin–orbit coupling", "program": "dft", "known_error": "We have no test on such magnets, and in our tests on four magnetic dioxides of actinides HSE06 missed the measured gap by 0.3 eV on average."}, "notes": ["The least direct gap is taken within one spin.", "Spin–orbit coupling, which is left out, splits a partly filled f shell, and may change this gap markedly.", "Coordinates of k are in the reciprocal axes of the conventional cell.", "The remaining notes are on the crystal's structure and ground state.", "r²SCAN leaves the 4f electron of trivalent Ce at the Fermi level, which can make an insulator a metal. A partly filled 4f shell has several states in r²SCAN, and a calculation can end in one that is up to 0.1 eV per atom above the lowest.", "A partly filled 5f shell has several states in r²SCAN, and a calculation can end in one that is up to 0.1 eV per atom above the lowest, with another gap and another ranking of the magnetic orders.", "The ground state's moments on neptunium are the spins alone, without the orbital moments that spin–orbit coupling brings. The real moments on neptunium, and their order, may be quite different, or they may vanish.", "r²SCAN puts the filled 5f levels of neptunium too high and the empty ones too low, so the real gap may be much wider than r²SCAN's.", "r²SCAN+rVV10 can choose the wrong magnetic order, or give one to a crystal that really has none."], "caution": "The crystal's structure or ground state is in some doubt; see the notes after the results.", "structure": {"cell": {"a": 7.21, "b": 7.482, "c": 12.627, "beta": 124.82}, "sites": [["Ba", "4e", 0.2669, 0.0618, 0.75], ["Ce", "2a", 0, 0, 0], ["Np", "2d", 0.5, 0, 0.5], ["S", "4e", 0.1632, 0.0214, 0.2515], ["S", "4e", 0.2483, 0.7003, 0.0465], ["S", "4e", 0.3481, 0.2035, 0.0464]], "relaxed_in": "r²SCAN+rVV10", "starting_structure": "a calculated one from the Alexandria database"}, "values": {"band_gap_eV": 2.04, "gap_type": "indirect", "valence_top_at": "zone-boundary point k = (0.5, 0, −1)", "conduction_bottom_at": "Γ", "least_direct_gap_eV": 2.11, "least_direct_gap_at": "zone-boundary point k = (0.5, 0, −1)", "band_gap_with_spin_orbit_eV": null}, "ground_state": {"method": "r²SCAN+rVV10", "program": "dft", "energy_above_hull_meV_per_atom": 8, "band_gap_eV": 0.79, "band_gap_with_spin_orbit_eV": 0.63, "magnetic_order": "ferromagnetic", "kind_of_order_is_decided_in_this_method": false}, "notes_on_the_results": {"notes": ["Both edges belong to the majority spin.", "HSE06 with spin–orbit coupling isn't set up here for magnets. The change that the coupling makes in r²SCAN+rVV10 would leave a gap of 1.88 eV, but what it does to this partly filled shell there needn't hold in HSE06.", "The remaining notes are on the crystal's structure and ground state.", "The magnetic order is undecided, since the lowest states are too close to rank with confidence. The spins lie 7.2 Å or more apart and hardly couple, so they would be paramagnetic at all but the lowest temperatures.", "The gap depends on the order: in r²SCAN+rVV10 and on the same k-points, another state, with opposed spins and no net moment, has a gap that is 0.09 eV wider.", "Its Ce comes out tetravalent, with no moment, which is doubtful in a compound without N, O, F or Cl: in our tests Ce was trivalent in all 30 such compounds that had a gap and a measured structure, though most of their formulas ask for that. So the real crystal, if it exists, may have moments on Ce, and then a narrower gap or none, whatever the method's usual error."]}, "run_times": {"this_property": ["HSE06 single point with band energies, 2 runs (20 atoms, 18 k-points, bands at 7 k-points, spin-polarised): 7.8 to 9.6 min each on 32 vCPUs (Intel Xeon).", "PBEsol+U single point, 2 runs (20 atoms, 4 k-points, spin-polarised): 40 s to 5.2 min each on 4 vCPUs (Intel Xeon).", "PBEsol+U search for the lowest filling of the orbitals (20 atoms, 4 k-points, spin-polarised, light settings): 2.0 min on 4 vCPUs (Intel Xeon).", "Together these used 9.8 vCPU-hours."]}}